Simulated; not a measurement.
{"formula": "RbScGeS4", "space_group": "P2_1/m", "property": "relaxed structure and formation energy", "method": {"name": "r²SCAN+rVV10", "program": "dft"}, "notes": ["A learned potential took the relaxation's first steps, and DFT finished it. No distortion of lower symmetry was looked for, except any that an order of spins or orbitals brings, so the crystal may be unstable against one.", "The hull is built from a list of measured and predicted phases of these elements, in the same method. Most of those were relaxed by a learned potential and then loosely by DFT, which in a few left the potential's cell as it was.", "In our tests the cohesive energies of 22 transition metals missed by 0.4 eV per atom on average, and a compound carries its elements' errors in proportion.", "A label such as S1 counts that element's sites, in the structure's order.", "The formation energy is relative to bcc Rb, hcp Sc (ferromagnetic in r²SCAN+rVV10, unlike the real metal; the moments lower that metal by about 40 meV per Sc atom), diamond Ge and orthorhombic S₈.", "Our list of phases has no other structure of this formula, so none was compared.", "The gap in r²SCAN+rVV10 is typically 20 to 30% too narrow, by our tests."], "values": {"formation_energy_eV_per_atom": -1.344, "energy_above_hull_meV_per_atom": 39, "cohesive_energy_eV_per_atom": 4.4, "band_gap_eV": 1.96, "gap_is_direct": false, "least_direct_gap_eV": 1.98, "density_g_per_cm3": 3.19, "volume_Å3_per_atom": 24.6, "magnetic_order": "none", "dimensions_of_bonding": 3, "is_polar": false, "nearest_neighbours_Å": {"Ge–S": 2.17, "Sc–S": 2.55, "Rb–S": 3.13}, "neighbours": {"Rb": "9 S (8 at 3.13 to 3.57 and 1 at 4.03 Å) and 1 Ge at 3.76 Å [2 more S at 4.69 Å]", "Sc": "8 S (6 at 2.55 to 2.70 and 2 at 3.63 Å) and 2 Ge at 3.24 Å [ScS₆ trigonal prism; 1 more S at 4.05 Å]", "Ge": "4 S (1 at 2.17, 1 at 2.18 and 2 at 2.23 Å) [GeS₄ tetrahedron, angles 98 to 115°]", "S1": "1 Ge at 2.18 Å, 1 Sc at 2.66 Å (Ge–S–Sc 83°) and 4 Rb (1 at 3.33, 2 at 3.57 and 1 at 4.03 Å)", "S2": "1 Ge at 2.17 Å, 3 Sc (1 at 2.55 and 2 at 3.63 Å) and 1 Rb at 3.13 Å", "S3": "1 Ge at 2.23 Å, 2 Sc at 2.67 and 2.70 Å and 2 Rb at 3.48 and 3.56 Å"}, "lowest_mixture_of_other_formulas": [{"formula": "Rb2Ge2S5", "space_group": "C2/c", "share_of_atoms": 0.643, "formation_energy_eV_per_atom": -0.922, "structure_is_from": "the Materials Project"}, {"formula": "Sc2S3", "space_group": "Fddd", "share_of_atoms": 0.357, "formation_energy_eV_per_atom": -2.215, "structure_is_from": "the Materials Project"}], "energy_above_that_mixture_meV_per_atom": 39}, "structure": {"cell": {"a": 6.209, "b": 6.622, "c": 8.864, "beta": 109.09}, "sites": [["Rb", "2e", 0.2549, 0.25, 0.4466], ["Sc", "2e", 0.2818, 0.25, 0.9518], ["Ge", "2e", 0.7301, 0.25, 0.8407], ["S", "2e", 0.9314, 0.25, 0.6807], ["S", "2e", 0.971, 0.25, 0.0821], ["S", "4f", 0.4845, 0.5044, 0.8067]], "relaxed_in": "r²SCAN+rVV10", "before_relaxation": {"source": "a calculated one from the Alexandria database", "space_group": "P2_1/m", "cell": {"a": 6.312, "b": 6.745, "c": 9.078, "beta": 108.81}, "sites": [["Rb", "2e", 0.2431, 0.25, 0.4448], ["Sc", "2e", 0.2872, 0.25, 0.9539], ["Ge", "2e", 0.7375, 0.25, 0.8461], ["S", "2e", 0.9416, 0.25, 0.6904], ["S", "2e", 0.9798, 0.25, 0.0813], ["S", "4f", 0.4909, 0.501, 0.8117]]}}, "notes_on_the_results": {"notes": ["Through its 8 S, Sc shares edges with 4 Sc and 4 Ge, and corners with 2 Sc. Through its 4 S, Ge shares edges with 4 Sc. That count leaves out Rb.", "No moments survive from a start with parallel spins.", "The band gap is indirect, from a point near k = (0.2, 0, −0.13) to the zone-boundary point k = (0.5, 0, −0.5). The least direct gap lies at the zone-boundary point k = (0.5, 0, −0.5). Here k is in the reciprocal axes of the conventional cell."], "on_the_method": {"known_error": "On compounds with a large volume per atom in our tests, it missed measured formation enthalpies by 0.06 eV per atom and volumes by 1.7% on average. Its competing phases and elements may have used any of our builds. Put on one zero, their energies agreed within 0.13 meV per atom in nine of ten, but about one magnetic run in fifty ended in another state."}}, "run_times": {"relaxation_and_ground_state": ["The learned potential PET-MAD, first guess at the structure, which DFT may not use (14 atoms): 16 s on 4 vCPUs (AMD EPYC).", "r²SCAN+rVV10 single point (14 atoms, 24 k-points, spin-polarised): 14 s on 4 vCPUs (Intel Xeon).", "r²SCAN+rVV10 single point (14 atoms, 120 k-points): 6 s on 16 vCPUs (Intel Xeon).", "r²SCAN+rVV10 relaxation (14 atoms, 24 k-points, 8 steps): 12 s on 16 vCPUs (Intel Xeon).", "r²SCAN+rVV10 single point with band energies, 2 runs (14 atoms, 24 k-points): 10 s (bands at 26 k-points) and 14 s (bands at 76 k-points) on 16 vCPUs (Intel Xeon).", "Together these used 13 vCPU-minutes."]}}